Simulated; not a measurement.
{"formula": "Cu3N", "space_group": "Pm-3m", "property": "Seebeck coefficient against doping and temperature", "of": {"carriers": "electrons"}, "method": {"name": "Boltzmann equation at a constant relaxation time, on r²SCAN's bands with spin–orbit coupling", "program": "The DFT code and BoltzTraP2 26.3.1", "known_error": "In our tests on 18 doped crystals with gaps under 1 eV in r²SCAN, it missed 76 measured coefficients by 24 μV/K in the median, and nine in ten by under 100."}, "notes": ["BoltzTraP2 interpolated the bands from 185 k-points that symmetry leaves distinct, and misses further points near the edges by about 1 meV.", "The undoped values hang on the gap, and the coefficient above all on the assumption that electrons and holes have the same relaxation time.", "Each mass is that of one parabolic band with as many electrons and the same conductivity or Seebeck coefficient. Those are of the electrons alone, and count the undoped crystal's own among them.", "While one sign of carrier conducts, the coefficient depends on how the relaxation time changes with energy, and not on its length. The second set of values has scattering in proportion to the density of states, which in doped crystals missed measurements by more, nearly always falling short, and sometimes had the wrong sign.", "The highest power factor is sought among the dopings of 10¹⁷ to 10²¹ per cm³ that give the coefficient the carriers' own sign, and leave the Fermi level within 0.5 eV of the gap.", "Doping only moves the Fermi level in the static crystal's bands, which is crude at 10²¹ per cm³. Phonon drag and polarons are left out, and whether the crystal can be so doped or so heated isn't calculated."], "caution": "Some of these results are doubtful; see the notes after them.", "structure": {"cell": {"a": 3.788}, "sites": [["Cu", "3c", 0, 0.5, 0.5], ["N", "1b", 0.5, 0.5, 0.5]], "relaxed_in": "r²SCAN", "starting_structure": "a measured one from the Crystallography Open Database"}, "values": {"net_doping_per_cm3": [1e+18, 1e+19, 1e+20, 1e+21], "seebeck_coefficient_microvolt_per_K": {"300 K": [-373, -260, -97, -24], "600 K": [-183, -225, -163, -49], "900 K": [-150, -163, -185, -73]}, "seebeck_coefficient_with_scattering_by_density_of_states_microvolt_per_K": {"300 K": [-268, -214, -66, -9], "600 K": [-204, -212, -121, -20], "900 K": [-185, -184, -148, -35]}, "conductivity_over_relaxation_time_1e18_per_ohm_m_s": {"300 K": [0.17, 1.3, 12, 100], "600 K": [1.8, 2.3, 12, 99], "900 K": [6.2, 6.5, 13, 98]}, "undoped_seebeck_coefficient_microvolt_per_K": {"300 K": -238, "600 K": -176, "900 K": -149}, "undoped_seebeck_coefficient_with_scattering_by_density_of_states_microvolt_per_K": {"300 K": -81, "600 K": -202, "900 K": -185}, "undoped_conductivity_over_relaxation_time_1e18_per_ohm_m_s": {"300 K": 0.092, "600 K": 1.8, "900 K": 6.1}, "undoped_carriers_of_each_sign_per_cm3": {"300 K": 5.2e+17, "600 K": 1.1e+19, "900 K": 4.2e+19}, "fermi_level_above_the_conduction_band_bottom_eV": {"300 K": [-0.07, -0.01, 0.09, 0.43], "600 K": [-0.07, -0.05, 0.07, 0.42], "900 K": [-0.05, -0.04, 0.05, 0.41]}, "conductivity_mass_in_electron_masses": {"300 K": [0.22, 0.22, 0.23, 0.28], "600 K": [0.23, 0.23, 0.24, 0.28], "900 K": [0.24, 0.24, 0.25, 0.29]}, "seebeck_mass_in_electron_masses": {"300 K": [0.74, 0.75, 0.75, 0.8], "600 K": [0.75, 0.75, 0.76, 0.82], "900 K": [0.77, 0.77, 0.77, 0.84]}, "highest_power_factor_over_relaxation_time_1e10_W_per_m_K2_s": {"300 K": 12, "600 K": 33, "900 K": 58}, "doping_at_that_power_factor_per_cm3": {"300 K": 6e+19, "600 K": 2e+20, "900 K": 3e+20}, "seebeck_coefficient_at_that_power_factor_microvolt_per_K": {"300 K": -132, "600 K": -131, "900 K": -125}, "gap_of_these_bands_eV": 0.16}, "ground_state": {"method": "r²SCAN", "program": "dft", "energy_above_hull_meV_per_atom": 242, "magnetic_order": "none"}, "notes_on_the_results": {"notes": ["The undoped crystal's own electrons and holes change the coefficient by 10 μV/K or more up to 10¹⁸ per cm³ at 300 K, up to 10¹⁹ at 600 K and up to 10²⁰ at 900 K, and the second set's often at heavier doping and lower temperature too. Those values hang on the gap, and on giving electrons and holes the same relaxation time. r²SCAN usually makes a gap too narrow. HSE06 gives these bands a gap of 0.76 eV.", "The bands have a gap of 0.16 eV, against a gap of 0.23 eV without spin–orbit coupling.", "Within 0.3 eV of their bottom, the conduction bands have minima at M (3 valleys). Valleys with a barrier of under 15 meV between them count as one.", "The remaining notes are on the crystal's structure and ground state.", "Learned potentials relaxed some other structures of this formula and put them higher, and DFT didn't calculate them, so one may still be lower.", "In r²SCAN, a gap as narrow as this crystal's is often half the real one, or less."]}, "run_times": {"this_property": ["r²SCAN+SOC single point with band energies, 4 runs (4 atoms, 500 k-points): from 11 s (bands at 40 k-points) to 12 s (bands at 75 k-points) on 4 vCPUs (AMD EPYC), summing to 46 s.", "BoltzTraP2, band interpolation and Boltzmann transport (4 atoms, 6 bands, 185 irreducible k-points): 22 s on 4 vCPUs (Intel Xeon).", "BoltzTraP2, band interpolation and search for valleys (4 atoms, 6 bands, 185 irreducible k-points): 15 s on 4 vCPUs (Intel Xeon).", "Together these used 5.5 vCPU-minutes."]}}